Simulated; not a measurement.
{"step": "Al(N(CH3)2)3F* → Al(N(CH3)2)2F* + N(CH3)2*", "face": "RuAl(110)", "about": "Part of a network of reactions for the thermal atomic layer deposition of RuAl on itself. The slab was cut from the crystal at rev-vdW-DF2's lattice (a = 2.993 Å), and is 6.3 Å thick, with its lowest 50% of atoms held and Al and Ru outermost. In rev-vdW-DF2 its surface energy is 42% above that of the lowest face that was tried, (100), at chemical potentials midway between those of the film's equilibria with its two neighbouring solids. In rev-vdW-DF2's tests of this slab with Cl, CO and an adatom, a finer k-mesh than the energies' moved an energy of adsorption by up to 0.007 eV (0.4%), a wider cell (where the site was the same) by 0.01 eV (0.6%), and more held layers by 0.05 eV (2.7%), where the percentages are of those energies' mean size. The clean slab has no moment in rev-vdW-DF2, but r²SCAN+rVV10 has a magnetic state that is 1 meV an atom lower, which isn't used.", "method": "Plane-wave PAW DFT in our DFT code. rev-vdW-DF2 made the structures and vibrations, from starts that learned potentials proposed, and r²SCAN+rVV10, optB88-vdW and RPBE are single points on those structures. optB88-vdW is close kin to rev-vdW-DF2, so their agreement shows little, and RPBE has no dispersion, so it binds large fragments too weakly. A star marks what is adsorbed. Each fragment is alone in its cell on a clean face, where a film that grows is crowded and rough. Energies are electronic, with no zero-point energy unless they say so. The slab is Al56Ru56, with its lowest 56 atoms held, in a cell of 1.77 nm² by 25 Å, with a dipole correction. Its k-mesh is 2×2 shifted for structures and 3×3 shifted for energies, which are extrapolated from a Gaussian smearing of 0.2 eV. Each energy had a search for lower electronic states. rev-vdW-DF2's also tested for a magnet, and the other methods have spin only where it found one. Wavenumbers are with the slab held still, so by the reduced mass the stretch of a bond to one of its atoms is too low, by up to about half where that atom is much the lighter. Reactants and products are each at their lowest found, and apart, from runs that aren't among those timed here. Atoms count as bonded within 1.22 times the sum of their covalent radii plus 0.1 Å, and hollows of different stacking aren't told apart.", "search": "The learned potential PET-MAD began 18 scans and 40 guesses with the bonds half made, and refined the lowest, which it also tried at 24 other places. Another learned potential climbed from 32 copies of the lowest tops. DFT tried 2 of the lowest paths, and a lower one may exist. Moves between sites and conformers are taken to be faster than the step. One calculator jumped between all these structures, which is the likely cause of any warning on its trajectory's energy.", "known_errors": ["Against 15 barriers of small molecules on Ru, Rh, Ir and NiAl, derived from measurements (three are those of functionals that match molecular beams, one of them RPBE), the mean absolute error was 0.41 eV (46% of the mean size) in rev-vdW-DF2, 0.50 (55%) in r²SCAN+rVV10, 0.35 (39%) in optB88-vdW and 0.16 (18%) in RPBE. On average rev-vdW-DF2 put the 7 from the gas 0.56 eV (77%) too low, the 5 splittings on the surface 0.29 eV (31%) too low and the 3 recombinations 0.28 eV (22%) too high. In rev-vdW-DF2, 29 differences between them of over 0.2 eV (0.87 on average) were 58% off, and 86% had the right sign. So rev-vdW-DF2 missed our pass mark (0.2 eV and 25%, with differences under 50% off and 85% right in sign). RPBE met it. Trends between faces are barely tested. No measured case had a halogen, a precursor or a large ligand, or was on Mo or a silicide.", "In all 26 whole reactions that were checked against tabulated enthalpies (of metal halides, carbonyls and RuO₄), all four methods put the way from the gaseous precursor to the film too far uphill, by a mean 1.6 to 1.9 eV a molecule (47% to 57% of the mean size). Their spread doesn't show this error, and how it's shared among the steps is unknown.", "A random 162 steps were searched again on PET-MAD alone, about three times as hard and from another seed. In rev-vdW-DF2 its top was over 0.1 eV lower (about 14% of a typical barrier) in 24, and that much higher in 11. Only 10 of the lower ones were converged saddles that lead to the products, and those were at most 0.5 eV lower.", "As a test of the program alone, VASP made r²SCAN+rVV10 single points on the same structures for 1099 steps of smaller fragments without spin. Its barriers differed from our DFT code's by a mean 0.004 eV (0.6% of their mean size), and by at most 0.03."], "outcome": "The top is a saddle that was converged on DFT's forces, with a negative curvature along its mode. DFT relaxations from its two sides gave the structures before and after it. Those could stop at 0.05 eV/Å, so either may be a shelf and no true minimum.", "top_above_the_reactants_eV": {"rev-vdW-DF2": 0.22, "r²SCAN+rVV10": 0.18, "optB88-vdW": 0.3, "RPBE": 0.19, "range": "0.12 eV, 54% of their mean size (0.12 eV without RPBE)"}, "reaction_energy_eV": {"rev-vdW-DF2": -0.43, "r²SCAN+rVV10": -0.45, "optB88-vdW": -0.36, "RPBE": -0.74, "range": "0.38 eV, 77% of their mean size (0.09 eV without RPBE)", "signs": "agree"}, "rates": {"about": "By transition-state theory, at kT/h over the highest in free energy of the top and the two sides, with no tunnelling, diffusion or count of equivalent paths. Where two fragments meet, a constant is per site, and is to be multiplied by both coverages. The adsorbate's atoms vibrate harmonically on a rigid slab, with imaginary modes and those under 50 cm⁻¹ raised to that, which understates the entropy of what is loosely bound.", "°C": [200, 300, 400], "forward": {"rev-vdW-DF2_zero_point_change_to_the_top_eV": -0.01, "rev-vdW-DF2_prefactor_over_the_top_at_300_°C_per_s": "2.1e+12", "log10_rate_constant_per_s": {"rev-vdW-DF2": [10.1, 10.5, 10.8], "r²SCAN+rVV10": [10.5, 10.8, 11.1], "optB88-vdW": [9.2, 9.8, 10.2], "RPBE": [10.4, 10.8, 11.0], "range": [1.3, 1.0, 0.9], "range_without_RPBE": [1.3, 1.0, 0.9]}}, "backward": {"rev-vdW-DF2_zero_point_change_to_the_top_eV": 0.01, "rev-vdW-DF2_prefactor_over_the_top_at_300_°C_per_s": "6.6e+11", "log10_rate_constant_per_s": {"rev-vdW-DF2": [4.8, 6.0, 6.8], "r²SCAN+rVV10": [4.9, 6.1, 6.9], "optB88-vdW": [4.6, 5.9, 6.7], "RPBE": [1.8, 3.5, 4.7], "range": [3.1, 2.6, 2.2], "range_without_RPBE": [0.3, 0.2, 0.2]}}}, "in_rev-vdW-DF2": {"apart": {"Al(N(CH3)2)3F*": "Al to 1 Al and 2 Ru; N to 1 Ru (×2); N to 1 Al", "Al(N(CH3)2)2F*": "Al to 1 Al and 2 Ru; N to 1 Ru (×2)", "N(CH3)2*": "H to 1 Ru; N to 1 Al and 1 Ru"}, "along_the_path": {"before": {"eV_against_the_top_on_the_structures_mesh": -0.08, "parting_Al1–N24_Å": 2.08, "bonded": "Al to 1 Al and 1 Ru; N to 1 Ru (×3); H to 1 Ru"}, "top": {"eV_against_the_top_on_the_structures_mesh": 0.0, "parting_Al1–N24_Å": 2.48, "bonded": "Al to 1 Al and 2 Ru; N to 1 Ru (×2); N to 1 Al and 1 Ru; H to 1 Ru"}, "after": {"eV_against_the_top_on_the_structures_mesh": -0.2, "parting_Al1–N24_Å": 3.27, "bonded": "Al to 1 Al and 2 Ru; N to 1 Ru (×2); N to 1 Al and 1 Ru; H to 1 Ru"}}, "at_the_top": {"bonds_to_the_slab_Å": {"Al1–Al(s)": [2.75], "Al1–Ru(s)": [2.78, 2.88], "N6–Ru(s)": [2.19], "N15–Ru(s)": [2.21], "N24–Al(s)": [2.28], "N24–Ru(s)": [2.29], "H27–Ru(s)": [1.96]}, "own_bonds_Å": {"Al1–N6": 1.94, "C2–N6": 1.48, "N6–C7": 1.48, "Al1–N15": 1.93, "C11–N15": 1.48, "N15–C16": 1.48, "Al1–N24": 2.48, "C20–N24": 1.49, "N24–C25": 1.47, "C25–H27": 1.14, "Al1–F29": 1.71}, "bader_charge_e": -0.42, "bader_charges_e": {"Al1": 2.33, "C2": 0.3, "N6": -1.24, "C7": 0.3, "C11": 0.31, "N15": -1.26, "C16": 0.3, "C20": 0.27, "N24": -1.21, "C25": 0.26, "F29": -0.87}, "work_function_eV": {"clean": 4.91, "with_it": 4.41}, "d_band_centre_of_the_bonded_atoms_when_clean_eV": -0.83, "largest_move_of_a_slab_atom_Å": 0.24, "wavenumbers_cm-1": "71i 63 65 85 117 133 141 159 173 186 191 199 206 219 236 244 251 261 268 285 309 327 339 371 385 392 449 476 492 505 533 570 695 844 899 906 977 996 999 1037 1059 1062 1067 1088 1094 1102 1115 1121 1148 1187 1189 1309 1372 1374 1377 1396 1399 1400 1405 1408 1418 1421 1424 1432 1434 1437 1442 1448 1501 2477 2821 2859 2863 2873 2896 2900 2912 2916 2922 2929 2958 2965 3010 3018 3028 3030 3075", "structure_Å": "Al1 0.00 0.00 2.41; C2 -0.38 -2.86 3.02; H3 -0.24 -2.69 4.10; H4 -1.04 -3.74 2.89; H5 0.59 -3.12 2.57; N6 -0.98 -1.67 2.39; C7 -2.32 -1.54 3.00; H8 -2.84 -0.64 2.66; H9 -2.95 -2.41 2.73; H10 -2.23 -1.49 4.11; C11 2.61 1.19 2.95; H12 3.66 1.23 2.59; H13 2.61 1.12 4.05; H14 2.13 2.13 2.66; N15 1.92 0.03 2.35; C16 2.59 -1.15 2.93; H17 2.45 -1.18 4.03; H18 3.68 -1.12 2.73; H19 2.23 -2.09 2.49; C20 -0.34 3.10 2.89; H21 -0.87 4.07 2.93; H22 -0.33 2.66 3.90; H23 0.68 3.31 2.56; N24 -1.04 2.20 1.93; C25 -2.41 2.06 2.45; H26 -2.41 1.54 3.43; H27 -3.06 1.37 1.81; H28 -2.90 3.04 2.58; F29 -0.32 0.44 4.03; Al(s) -0.85 1.01 -0.01; Ru(s) 1.64 0.16 0.16; Ru(s) -0.97 -1.57 0.20; Ru(s) -1.00 3.54 0.08; Ru(s) -3.40 1.91 -0.04"}}, "notes": ["Whatever has over nine atoms other than H is in a wider cell than the rest. Each energy is taken against its own cell's clean slab."], "run_times": ["a search for a fragment's poses with the learned potential PET-MAD (141 atoms): 949 s on 16 vCPUs (AMD EPYC).", "a search for a step's saddles with the learned potential PET-MAD (141 atoms): 1,589 s on 16 vCPUs (AMD EPYC).", "rev-vdW-DF2 search for a saddle and its ends in our DFT code, with the learned potential PET-MAD choosing the steps (141 atoms): 1,117 s on 16 vCPUs (AMD EPYC).", "rev-vdW-DF2 relaxation of a slab in our DFT code (112 atoms): 59 s on 16 vCPUs (Intel Xeon).", "rev-vdW-DF2 single point on a slab in our DFT code, with a search for lower electronic states, 3 runs (112 to 141 atoms): 43 to 1,091 s each on 16 vCPUs (AMD EPYC, Intel Xeon).", "r²SCAN+rVV10 single point on a slab in our DFT code, with a search for lower electronic states, 2 runs (112 to 141 atoms): 177 to 386 s each on 16 vCPUs (AMD EPYC, Intel Xeon).", "optB88-vdW single point on a slab in our DFT code, with a search for lower electronic states, 2 runs (112 to 141 atoms): 107 to 302 s each on 16 vCPUs (Intel Xeon).", "RPBE single point on a slab in our DFT code, with a search for lower electronic states, 2 runs (112 to 141 atoms): 69 to 183 s each on 16 vCPUs (AMD EPYC, Intel Xeon).", "searches for saddles and their ends with a learned potential, and not DFT (141 atoms): 17 s on one shared H100.", "rev-vdW-DF2 force constants of an adsorbate by finite differences in our DFT code, 5 runs (141 atoms): 1,136 to 1,687 s each on 16 vCPUs (AMD EPYC, Intel Xeon)."]}